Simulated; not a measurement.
{"formula": "Cs2LiMnBr6", "space_group": "P-3m1", "property": "Bader charges", "method": {"name": "r²SCAN+U+rVV10 (U = 1.7 eV on Mn), with Bader's analysis of the density", "program": "our DFT code", "known_error": "In our tests on over 100 crystals, our DFT code's and VASP's mean charges of an element differed by 0.01 e in the median, and by about 0.3 e at most, in perchlorates, where our DFT code's match a calculation with all the electrons."}, "notes": ["A Bader charge is not an oxidation state: in a salt it's usually smaller, and in an alloy it also counts how the atoms share the space.", "Our own script averages the atoms' charges, and gives any maximum of the density on a bond between two like atoms of a non-metal or metalloid to those atoms.", "Electrons between the atoms, as in an electride, count as an atom's unless the density has a maximum there.", "The remaining notes are on the crystal's structure and ground state.", "r²SCAN+U+rVV10 can choose the wrong magnetic order, or give one to a crystal that really has none."], "caution": "The crystal's structure or ground state is in some doubt; see the notes after the results.", "structure": {"cell": {"a": 7.432, "c": 6.393}, "sites": [["Cs", "2d", "1/3", "2/3", 0.251], ["Li", "1a", 0, 0, 0], ["Mn", "1b", 0, 0, 0.5], ["Br", "6i", 0.1633, 0.8367, 0.7365]], "relaxed_in": "r²SCAN+U+rVV10 (U = 1.7 eV on Mn)", "starting_structure": "a calculated one, made by putting other elements into a structure from the Materials Project or the Crystallography Open Database and relaxing it with the learned potential PET-OMat"}, "values": {"mean_charges_e": {"Cs": 0.86, "Li": 0.9, "Mn": 1.4, "Br": -0.67}, "mean_basin_volumes_Å3": {"Cs": 37.0, "Li": 3.7, "Mn": 10.8, "Br": 36.2}}, "ground_state": {"method": "r²SCAN+U+rVV10", "program": "our DFT code", "energy_above_hull_meV_per_atom": 8, "magnetic_order": "ferromagnetic", "kind_of_order_is_decided_in_this_method": false}, "notes_on_the_results": {"notes": ["The remaining notes are on the crystal's structure and ground state.", "The magnetic order is undecided, since the lowest states are too close to rank with confidence.", "The Mn ions lie on a symmetry axis and, by a rough count from the net moment, may have their d level partly filled. Uniform strains that split it led to no clearly lower state, but no run started from a Jahn–Teller distortion that alternates from ion to ion. So r²SCAN+U+rVV10 could have missed a gap that needs such a distortion, or an order of the orbitals or charges.", "The crystal comes out as a metal with its U, which suits insulators: a U favours moments, and an order of charges or orbitals that would open a gap can be missed."]}, "run_times": {"this_property": ["Our DFT code, r²SCAN+U+rVV10 single point with Bader charges (10 atoms, 384 k-points, spin-polarised): 19 s on 16 vCPUs (AMD EPYC)."]}}